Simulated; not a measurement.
{"formula": "FeCoNiGa", "space_group": "F-43m", "property": "magnetic ground state among collinear orders", "method": {"name": "r²SCAN", "program": "dft", "known_error": "On metals of V to Ni other than oxides and halides in our tests, it told rightly whether a magnet has a net moment or is an antiferromagnet in 82 of 96, made strong magnets' net moments 14% too large on average, and gave moments to 13 of 22 that have no magnetic order. Its competing phases and elements may have used any of our builds. Put on one zero, their energies agreed within 0.13 meV per atom in nine of ten, but about one magnetic run in fifty ended in another state."}, "notes": ["The moments are spins alone, and a site's is that within a sphere whose radius is about 0.4 of its atom's shortest bond.", "Moments that are too large can reverse the polarisation's sign, as they do in iron.", "r²SCAN puts the magnetic metals Cr, Fe and Co too low in energy beside many of their compounds, so one that has been made can seem unstable, most of all where that element is among its competing phases.", "In our tests r²SCAN made most magnetic metals' net moments too large, a few by over half. A weak moment can be several times too large, and even a large one may not be real."], "caution": "Some of these results are doubtful; see the notes after them.", "structure": {"cell": {"a": 5.727}, "sites": [["Fe", "4a", 0, 0, 0], ["Co", "4c", 0.25, 0.25, 0.25], ["Ni", "4d", 0.75, 0.75, 0.75], ["Ga", "4b", 0.5, 0.5, 0.5]], "relaxed_in": "r²SCAN", "starting_structure": "a calculated one from the Alexandria database"}, "values": {"magnetic_order": "ferromagnetic", "kind_of_order_is_decided_in_this_method": true, "net_moment_μB_per_formula_unit": 5.4, "magnetisation_T": 1.34, "site_moments_μB": {"Fe": 3.14, "Co": 1.75, "Ni": 0.69}, "spin_polarisation_at_fermi_level_percent": -37, "list_of_orders": [{"order": "parallel spins", "energy_meV_per_magnetic_atom": 0}, {"order": "spins opposed in 1/4 of the Co–Fe pairs at 2.48 Å, none of the Co–Co pairs at 4.05 Å and 1/4 of the Co–Fe pairs at 4.75 Å", "energy_meV_per_magnetic_atom": 74}, {"order": "spins opposed in 1/4 of the Co–Fe pairs at 2.48 Å, half of the Co–Co pairs at 4.05 Å and 7/12 of the Co–Fe pairs at 4.75 Å", "energy_meV_per_magnetic_atom": 93}]}, "ground_state": {"method": "r²SCAN", "program": "dft", "energy_above_hull_meV_per_atom": 54}, "notes_on_the_results": {"notes": ["By their coarse meshes of k-points, the list's energies can be several meV off.", "The polarisation is averaged over about 0.1 eV, and is negative since it favours the minority spin.", "The crystal's relaxation moved far from the starting structure.", "The crystal's relaxation began in space group I-4m2 with 4 atoms in the primitive cell, and ended within 0.03 Å of the higher symmetry of space group F-43m.", "This is the lowest state found from 16 collinear starts. The list's distances and energies, per Fe or Co or Ni atom, are from rougher runs with fewer k-points, on the structure relaxed from parallel spins. With the two compared states relaxed and with the full k-points, the best other state of short period (spins opposed in 1/4 of the Co–Fe pairs at 2.48 Å, half of Co–Co at 4.05 Å and 3/4 of Co–Fe at 4.75 Å) lies 95 meV per Fe or Co or Ni atom higher. An order that turns over less often, as with two layers up and two down, or unevenly, as with one spin in four, lies closer to parallel spins, at +71 meV per Fe or Co or Ni atom with the full k-points, but isn't counted as the best other state. The list leaves out further states, from +104 up.", "It isn't a half-metal: the minority spin has a gap of 0.42 eV, but the Fermi level lies 0.26 eV above it."]}}